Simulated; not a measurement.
{"formula": "Y3Ru2Si3", "space_group": "Cmcm", "property": "electric field gradients and quadrupole couplings", "method": {"name": "r²SCAN", "program": "dft", "known_error": "In our tests on 74 crystals, 83 quadrupole couplings of various elements lay typically 10% from the measured ones, and within 25% four times in five, though small ones can be far off."}, "notes": ["The gradients are for atoms at rest. Vzz is the tensor's principal value of largest size. A coupling is the size of eQVzz/h, for the isotope's tabulated quadrupole moment Q (Stone, IAEA, INDC(NDS)-0833, 2021). A site's number counts its element's sites in the structure's order."], "caution": "Some of these results are doubtful; see the notes after them.", "values": {"sites": {"Y1": {"Vzz_1e21_V_per_m2": -6.32, "asymmetry": 0.98}, "Y2": {"Vzz_1e21_V_per_m2": -3.87, "asymmetry": 0.55}, "Ru": {"Vzz_1e21_V_per_m2": -5.18, "asymmetry": 0.36, "Vzz_axis": "at 63° to its shortest bond (to Si)", "isotope": "101Ru", "quadrupole_coupling_size_MHz": 57.7, "highest_NQR_line_MHz": 16.9}, "Si1": {"Vzz_1e21_V_per_m2": -1.58, "asymmetry": 0.47}, "Si2": {"Vzz_1e21_V_per_m2": 3.06, "asymmetry": 0.96}}}, "structure": {"cell": {"a": 4.171, "b": 10.724, "c": 13.792}, "sites": [["Y", "4c", 0, 0.1412, 0.25], ["Y", "8f", 0, 0.422, 0.1136], ["Ru", "8f", 0, 0.2865, 0.5805], ["Si", "4c", 0, 0.8278, 0.25], ["Si", "8f", 0, 0.121, 0.0389]], "relaxed_in": "r²SCAN", "starting_structure": "a guess, made by putting other elements into a known structure and scaling its cell"}, "ground_state": {"method": "r²SCAN", "program": "dft", "energy_above_hull_meV_per_atom": 0, "magnetic_order": "none"}, "notes_on_the_results": {"notes": ["By Löwdin's projections, Ru's d orbitals hold 7.50 electrons, and dxy + dx²−y² − (dxz + dyz)/2 − dz² is −0.11, with z along the axis of Vzz. These counts move charge from anions to cations, so they compare only between sites with like neighbours, and to about 0.03 electron. A positive imbalance makes Vzz more positive, but uneven p orbitals, which aren't counted, often outweigh it.", "At Y1, Y2, Si1 and Si2, a coarser mesh of k-points may change the gradient by up to a quarter, or by 0.04 × 10²¹ V/m² where it is small.", "Where the asymmetry is near 1, Vzz's sign and axis say little."]}, "run_times": {"this_property": ["r²SCAN single point with electric field gradients, 2 runs (16 atoms): 11 s (288 k-points) and 17 s (648 k-points) on 16 vCPUs (AMD EPYC).", "r²SCAN single point (16 atoms, 288 k-points): 14 s on 16 vCPUs (AMD EPYC).", "Together these used 11 vCPU-minutes."]}}